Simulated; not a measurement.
{"formula": "Y2ScAl", "space_group": "P4/mmm", "property": "plasma frequency and Fermi velocity", "method": {"name": "r²SCAN", "program": "The DFT code and BoltzTraP2 26.3.1", "known_error": "In our tests on 28 metals, its plasma frequencies missed the measured ones by 13% in the median and were mostly too high, most of all in the magnets Fe and FeSn, at 1.7 and 2.6 times the measured."}, "notes": ["BoltzTraP2 interpolated the bands from 660 irreducible k-points. The sums over the Fermi surface are at 300 K, without spin–orbit coupling. The plasma frequency is Drude's, unscreened. All electrons are taken to have one mean free path λ, which isn't calculated. Correlations that make electrons heavier are left out.", "These are the figures of the magnetic order that is given, and can change much with that order.", "The remaining notes are on the crystal's structure and ground state.", "r²SCAN can give a metal moments that are too large, or that the real one lacks, and can choose the wrong order."], "caution": "The crystal's structure or ground state is in some doubt; see the notes after the results.", "structure": {"cell": {"a": 4.737, "c": 4.593}, "sites": [["Y", "2e", 0, 0.5, 0.5], ["Sc", "1a", 0, 0, 0], ["Al", "1c", 0.5, 0.5, 0]], "relaxed_in": "r²SCAN", "starting_structure": "a calculated one from the Alexandria database"}, "values": {"plasma_frequency_eV": 2.28, "rms_fermi_velocity_1e5_m_per_s": 2.57, "resistivity_times_mean_free_path_1e-16_ohm_m2": 26.9, "lowest_plasma_frequency_eV": 1.64, "highest_plasma_frequency_eV": 2.54, "resistivity_times_mean_free_path_along_best_axis_1e-16_ohm_m2": 22.5, "resistivity_times_mean_free_path_along_worst_axis_1e-16_ohm_m2": 44.0}, "ground_state": {"method": "r²SCAN", "program": "dft", "energy_above_hull_meV_per_atom": 71, "magnetic_order": "antiferromagnetic", "kind_of_order_is_decided_in_this_method": false}, "notes_on_the_results": {"notes": ["The plasma frequency is 2.54 eV in the ab plane and 1.64 along c, with a root mean square of 2.28. On their own k-mesh, these sums have 0.77 states per eV and atom at the Fermi level.", "The resistivity times λ is 22.5 × 10⁻¹⁶ Ω m² in the ab plane and 44.0 along c, with a harmonic mean of 26.9.", "The remaining notes are on the crystal's structure and ground state.", "Another structure of this formula, one from Alexandria in space group Imm2, lies 29 meV per atom below the crystal.", "The magnetic order is undecided, since the lowest states are too close to rank with confidence."]}, "run_times": {"this_property": ["r²SCAN single point with band energies, 7 runs (8 atoms, 980 k-points, spin-polarised): from 17 s (bands at 256 k-points) to 68 s (bands at 660 k-points) on 16 vCPUs, summing to 4.3 min.", "BoltzTraP2, band interpolation and Boltzmann transport, 4 runs (8 atoms, 12 bands): from 4 s (50 irreducible k-points) to 8 s (660 irreducible k-points) on 4 vCPUs (AMD EPYC), summing to 21 s.", "Together these used 70 vCPU-minutes."]}}